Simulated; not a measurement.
{"formula": "RbK2Gd(PO4)2", "space_group": "P-3m1", "property": "Mössbauer parameters", "of": {"nucleus": "155Gd"}, "method": {"name": "r²SCAN", "program": "dft", "known_error": "In our tests its isomer shifts missed 17 measured ones by 0.02 mm/s on average, of a range of 0.7."}, "notes": ["The parameters are for atoms at rest. Velocities are for the γ ray of 86.5 keV. The coupling is eQVzz, for the ground level's tabulated quadrupole moment Q of +1270 mb (Stone, IAEA, INDC(NDS)-0833, 2021).", "The isomer shift is against a source in SmPd₃, from the density at the nucleus by a straight line that is fitted to the measured shifts of 17 sites. Thirteen of those sites are in closely related silicides, and none is in an oxide. In our tests on three metals, Vzz was 0.4 to 1.6 times the measured one.", "Spin–orbit coupling is left out, which can move the gradients at and beside Gd. In our tests it moved some heavy elements' by next to nothing, and Bi's in Bi₂Se₃ by over half.", "The gradients are those of the magnetic state, whose order, uneven filling of the orbitals or slight distortion can give a site a gradient or an asymmetry that the structure's symmetry forbids.", "The remaining notes are on the crystal's structure and ground state.", "The gap in r²SCAN is typically 20 to 30% too narrow, by our tests.", "r²SCAN can choose the wrong magnetic order, or give one to a crystal that really has none."], "caution": "The crystal's structure or ground state is in some doubt; see the notes after the results.", "values": {"sites": {"Gd": {"isomer_shift_mm_per_s": 0.55, "quadrupole_coupling_mm_per_s": 1.08, "Vzz_1e21_V_per_m2": 2.46, "asymmetry": 0, "Vzz_axis": "along c"}}}, "structure": {"cell": {"a": 5.707, "c": 7.738}, "sites": [["Rb", "1a", 0, 0, 0], ["K", "2d", "1/3", "2/3", 0.2715], ["Gd", "1b", 0, 0, 0.5], ["P", "2d", "1/3", "2/3", 0.7452], ["O", "2d", "1/3", "2/3", 0.9397], ["O", "6i", 0.1866, 0.8134, 0.6722]], "relaxed_in": "r²SCAN", "starting_structure": "a calculated one from the Open Quantum Materials Database"}, "ground_state": {"method": "r²SCAN", "program": "dft", "energy_above_hull_meV_per_atom": 11, "magnetic_order": "ferromagnetic", "kind_of_order_is_decided_in_this_method": false}, "notes_on_the_results": {"notes": ["No hyperfine field is given, since in our tests at Eu and Gd its contact part was 3 to 8 times the whole measured field.", "The remaining notes are on the crystal's structure and ground state.", "The magnetic order is undecided, since the lowest states are too close to rank with confidence."]}, "run_times": {"this_property": ["r²SCAN single point with electric field gradients (14 atoms, 240 k-points, spin-polarised): 18 s on 16 vCPUs (AMD EPYC)."]}}